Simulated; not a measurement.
{"formula": "BaRh2In2", "space_group": "I4/mmm", "property": "orbital make-up of the electronic states", "method": {"name": "r²SCAN, with Löwdin's projections of the states", "program": "our DFT code", "known_error": "In our tests on 61 crystals, our DFT code and VASP agreed within 0.05 eV on a centre and 1 point on a share nine times in ten, but another choice of orbitals often changes a share by 10 to 60% of itself, and typically moves a centre by 0.1 eV, or by 0.3 for an early metal's d and 0.7 for a metal's p."}, "notes": ["Our DFT code projects the states on free atoms' orbitals, made orthogonal by Löwdin's method, and our own script averages over energy, so counts and shares are approximate.", "A shell's centre is the mean energy of the middle 80% of its filled states, over all its element's atoms, and its marks are the means around their 10% and 90% points. Its count includes its share of the bonds, so a formally empty shell has one too.", "Energies are from the Fermi level, and states are counted down to −12 eV, or −17 for Ba 5p, In 5s and In 5p. A shell may have gaps between its marks, so its centre is a mean and needn't be a level. Weight in a distant band can pull a mark far out, and the centre too.", "Densities of states are of both spins, and are converged to about 5%, except beside narrow peaks and in dips. Those at the Fermi level are averaged over about 0.1 eV, so beside a steep edge they take in its tail.", "The rest of the states lies in shells that aren't named, such as most elements' outer s, or in no orbital, as between the atoms. Most metals' empty p shells aren't projected on, so their neighbours' counts and shares take in part of that weight.", "The empty d shell of Ba is projected on for the shares, and not for the counts.", "The d shell of Ba is wide enough to take in part of the neighbours' states, so its weight at the Fermi level can be too high.", "These states are calculated without spin–orbit coupling, which would split Ba 5p and In 5p."], "caution": "The crystal's structure or ground state is in some doubt; see the notes after the results.", "values": {"filled_shells": {"Ba 5p": {"electrons_per_atom": 5.9, "centre_eV": -13.66, "lower_mark_eV": -13.9, "upper_mark_eV": -13.2}, "Rh 4d": {"electrons_per_atom": 8.6, "centre_eV": -1.99, "lower_mark_eV": -3.3, "upper_mark_eV": -1.1}, "In 5s": {"electrons_per_atom": 1.3, "centre_eV": -5.93, "lower_mark_eV": -7.1, "upper_mark_eV": -2.9}, "In 5p": {"electrons_per_atom": 2.2, "centre_eV": -2.5, "lower_mark_eV": -6.0, "upper_mark_eV": -0.7}}, "states_at_the_fermi_level_per_eV_per_atom": 0.24, "mean_states_per_eV_per_atom_in_ranges_from_the_fermi_level": {"−1.5 to 0 eV": 0.84, "−0.3 to 0 eV": 0.17, "0 to 0.3 eV": 0.41, "0 to 1.5 eV": 0.67}, "shares_at_the_fermi_level_percent": {"In 5p": 34, "Rh 4d": 28, "Ba 5d": 24, "In 5s": 7, "the rest": 7}, "states_at_the_fermi_level_per_eV_per_atom_of_its_element": {"Ba 5d": 0.28, "Rh 4d": 0.17, "In 5s": 0.04, "In 5p": 0.2}}, "structure": {"cell": {"a": 4.717, "c": 10.813}, "sites": [["Ba", "2a", 0, 0, 0], ["Rh", "4d", 0, 0.5, 0.25], ["In", "4e", 0, 0, 0.3591]], "relaxed_in": "r²SCAN", "starting_structure": "a calculated one from the Open Quantum Materials Database"}, "ground_state": {"method": "r²SCAN", "program": "our DFT code", "energy_above_hull_meV_per_atom": 36, "magnetic_order": "none"}, "notes_on_the_results": {"notes": ["Within 1.5 eV of the Fermi level the density of states, per eV and atom and averaged over about 0.1 eV, is highest (2.46) at the lower end of that range. Within 1.5 eV of the Fermi level it is lowest (0.16) at −0.10 eV.", "The remaining notes are on the crystal's structure and ground state.", "Another structure of this formula, one from Alexandria in space group Fddd, lies 26 meV per atom below the crystal."]}, "run_times": {"this_property": ["Our DFT code, r²SCAN single point with density of states, 2 runs (5 atoms, 8×8×8 k-mesh, 15×15×15 k-mesh for the density of states): 43 to 51 s each on 4 vCPUs (Intel Xeon).", "Of these, the runs added for the analysis of the shells (methods run: r²SCAN) used 3.4 vCPU-minutes.", "Of these, the runs added for the analysis of the Fermi level (methods run: r²SCAN) used 2.9 vCPU-minutes.", "A calculation may also rest on runs that weren't added for it."]}}